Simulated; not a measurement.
{"formula": "NbTeSe2", "space_group": "P2/m", "property": "electric field gradients and quadrupole couplings", "method": {"name": "r²SCAN+rVV10", "program": "dft", "known_error": "In our tests on 74 crystals, 83 quadrupole couplings of various elements lay typically 10% from the measured ones, and within 25% four times in five, though small ones can be far off."}, "notes": ["The gradients are for atoms at rest. Vzz is the tensor's principal value of largest size. A coupling is the size of eQVzz/h, for the isotope's tabulated quadrupole moment Q (Stone, IAEA, INDC(NDS)-0833, 2021). A site's number counts its element's sites in the structure's order.", "Spin–orbit coupling is left out, which can move the gradients at and beside Te. In our tests it moved some heavy elements' by next to nothing, and Bi's in Bi₂Se₃ by over half."], "caution": "Some of these results are doubtful; see the notes after them.", "values": {"sites": {"Nb1": {"Vzz_1e21_V_per_m2": -7.01, "asymmetry": 0.31, "Vzz_axis": "along c", "isotope": "93Nb", "quadrupole_coupling_size_MHz": 54.3, "highest_NQR_line_MHz": 8.97}, "Nb2": {"Vzz_1e21_V_per_m2": -7.43, "asymmetry": 0.03, "Vzz_axis": "at 49° to its shortest bond (to Se)", "isotope": "93Nb", "quadrupole_coupling_size_MHz": 57.5, "highest_NQR_line_MHz": 9.58}, "Te": {"Vzz_1e21_V_per_m2": -49.0, "asymmetry": 0.49}, "Se1": {"Vzz_1e21_V_per_m2": -2.49, "asymmetry": 0.41}, "Se2": {"Vzz_1e21_V_per_m2": -2.75, "asymmetry": 0.28}}}, "structure": {"cell": {"a": 6.027, "b": 3.395, "c": 10.217, "beta": 100.44}, "sites": [["Nb", "1a", 0, 0, 0], ["Nb", "1e", 0.5, 0.5, 0], ["Te", "2m", 0.2278, 0, 0.5393], ["Se", "2m", 0.382, 0, 0.1667], ["Se", "2n", 0.1185, 0.5, 0.834]], "relaxed_in": "r²SCAN+rVV10", "starting_structure": "a calculated one from the Alexandria database"}, "ground_state": {"method": "r²SCAN+rVV10", "program": "dft", "energy_above_hull_meV_per_atom": 106, "magnetic_order": "none"}, "notes_on_the_results": {"notes": ["By Löwdin's projections, Nb1's d orbitals hold 4.12 electrons, and dxy + dx²−y² − (dxz + dyz)/2 − dz² is −0.09, with z along the axis of Vzz; Nb2's d orbitals hold 4.14 electrons, and dxy + dx²−y² − (dxz + dyz)/2 − dz² is −0.13, with z along the axis of Vzz. These counts move charge from anions to cations, so they compare only between sites with like neighbours, and to about 0.03 electron. A positive imbalance makes Vzz more positive, but uneven p orbitals, which aren't counted, often outweigh it.", "At Te, Se1 and Se2, a coarser mesh of k-points may change the gradient by up to a quarter, or by 0.04 × 10²¹ V/m² where it is small."]}, "run_times": {"this_property": ["r²SCAN+rVV10 single point with electric field gradients, 2 runs (8 atoms): 13 s (900 k-points) and 74 s (2,016 k-points) on 16 vCPUs.", "r²SCAN+rVV10 single point (8 atoms, 448 k-points): 34 s on 16 vCPUs (Intel Xeon).", "Together these used 32 vCPU-minutes."]}}